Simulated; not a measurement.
{"formula": "CuTeSeCl", "space_group": "P2_1/c", "property": "effective masses", "method": {"name": "r²SCAN+rVV10 without spin–orbit coupling or phonons, as the bare bands' conductivity masses, averaged over each edge's carriers at 300 K", "program": "The DFT code and BoltzTraP2 26.3.1"}, "notes": ["The layers lie in the ab plane.", "A carrier's mass is the harmonic mean over directions.", "The distance to the next band is the least at one k-point, among the states within 0.1 eV of the edge.", "Spin–orbit coupling on its heavy atoms can change the masses markedly.", "Coordinates of k are in the reciprocal axes of the conventional cell.", "The remaining notes are on the crystal's structure and ground state.", "r²SCAN+rVV10 puts Cu's and Ag's filled d levels too high, so such a compound's gap is typically 0.6 to 1.1 eV too narrow, and can close."], "caution": "Some of these results are doubtful; see the notes after them.", "structure": {"cell": {"a": 7.953, "b": 4.825, "c": 11.711, "beta": 117.33}, "sites": [["Cu", "4e", 0.1786, 0.146, 0.2472], ["Te", "4e", 0.2751, -0.005, 0.6354], ["Se", "4e", 0.4192, 0.695, 0.8485], ["Cl", "4e", 0.0845, 0.1259, 0.8815]], "relaxed_in": "r²SCAN+rVV10", "starting_structure": "a calculated one from the Open Quantum Materials Database"}, "values": {"electron_mass_mₑ": 1.0, "electron_masses_by_direction_mₑ": {"at 13° from a": 5.2, "across that direction": 0.73}, "electron_mass_within_layers_mₑ": 1.2, "electron_density_of_states_mass_mₑ": 1.5, "effective_density_of_conduction_states_at_300_K_per_cm3": 4.7e+19, "conduction_bottom_at": "Γ", "distance_to_the_next_conduction_band_eV": 0.0, "hole_mass_mₑ": 2.3, "hole_masses_by_direction_mₑ": {"at 4° from a": 1.7, "along b": 1.8, "at 4° from the normal to the ab plane": 5.6}, "hole_mass_within_layers_mₑ": 1.8, "hole_density_of_states_mass_mₑ": 3.8, "effective_density_of_valence_states_at_300_K_per_cm3": 1.9e+20, "valence_top_at": "zone-boundary point k = (0.5, 0, 0)", "distance_to_the_next_valence_band_eV": 0.0}, "ground_state": {"method": "r²SCAN+rVV10", "program": "dft", "energy_above_hull_meV_per_atom": 0, "magnetic_order": "none"}, "notes_on_the_results": {"notes": ["HSE06 puts the valence top near k = (0.11, 0.37, 0.09), so the holes' masses may differ from these.", "The gap of these bands, 0.97 eV, is well under HSE06's with spin–orbit coupling, 1.70, so their edges may be other states than the real ones, or have other shapes."], "on_the_method": {"known_error": "These bands' gap is far from HSE06's, which our tests don't cover, and a light band's mass can then be off by a factor of two or more."}}, "run_times": {"this_property": ["r²SCAN+rVV10 single point with band energies, 6 runs (16 atoms, 60 k-points): from 18 s (bands at 44 k-points) to 44 s (bands at 320 k-points) on 16 vCPUs, summing to 3.4 min.", "BoltzTraP2, band interpolation and Boltzmann transport (16 atoms, 10 bands, 608 irreducible k-points): 24 s on 4 vCPUs (Intel Xeon).", "Together these used 56 vCPU-minutes."]}}